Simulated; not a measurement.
{"formula": "YIn(PO4)2", "space_group": "I-4m2", "property": "large polarons", "method": {"name": "r²SCAN, by Fröhlich's model and Feynman's solution of it, from the band masses, the Born charges and the vibrations at Γ", "program": "dft", "known_error": "In our tests on six simple semiconductors and halides, the electrons' coupling lay within 20% of the value that follows from measurements in five (listed by Devreese, arXiv:cond-mat/0004497) and was half of it in CuCl (whose measured phonon we took from memory), and holes, edges of d or f bands and compounds of Pb, Bi or Po weren't tested."}, "notes": ["Spin–orbit coupling is left out. Where an edge is made of the levels of In, other than s levels, it can change that carrier's mass severalfold, and the other values change with the mass.", "Masses are in electron masses, at the polar phonons' energy from each band edge, and α is the Fröhlich coupling. The model leaves out short-range forces, which can trap a carrier whatever its α.", "The remaining notes are on the crystal's structure and ground state.", "The gap in r²SCAN is typically 20 to 30% too narrow, by our tests."], "caution": "Some of these results are doubtful; see the notes after them.", "structure": {"cell": {"a": 6.817, "c": 5.949}, "sites": [["Y", "2a", 0, 0, 0], ["In", "2c", 0, 0.5, 0.25], ["P", "2b", 0, 0, 0.5], ["P", "2d", 0, 0.5, 0.75], ["O", "8i", 0.1774, 0, 0.6614], ["O", "8i", 0.3258, 0, 0.085]], "relaxed_in": "r²SCAN", "starting_structure": "a calculated one, made by putting other elements into a structure from the Materials Project or the Crystallography Open Database and relaxing it with the learned potential PET-OMat"}, "values": {"electron_frohlich_coupling": 2.25, "electron_polaron_binding_meV": 153, "electron_polaron_mass_m_e": 0.84, "hole_frohlich_coupling": 5.7, "hole_polaron_binding_meV": null, "hole_polaron_mass_m_e": null, "mean_longitudinal_polar_phonon_meV": 66}, "ground_state": {"method": "r²SCAN", "program": "dft", "energy_above_hull_meV_per_atom": 28, "magnetic_order": "none"}, "notes_on_the_results": {"notes": ["ε∞ is 3.21 and ε₀ is 9.26, and 1/ε∞ − 1/ε₀, as a mean over directions, is 0.204. The longitudinal polar modes that screen most lie between 31 and 143 meV. One mean stands for them only roughly.", "Electrons, at Γ: the conductivity mass is 0.53, and α uses ⟨√m⟩² = 0.54. Summed over the polar modes, α is 2.25, and with a mean phonon of 66 meV the length √(ħ/2mω) is 10.4 Å. The polaron is bound by 153 meV, and its mass is 0.84.", "Holes, at Γ: the conductivity mass is 3.0, and α uses ⟨√m⟩² = 3.6. Summed over the polar modes, α is 5.70, and with a mean phonon of 67 meV the length √(ħ/2mω) is 4.0 Å. The polaron is bound by 423 meV, and its mass is 73. With the band's anisotropy, the coupling is taken to add to the polaron's mass as α = 7.64 would in a round band. By direction and band, the masses run from about 1.9 to 15 or more, so one mass stands for them only roughly. The polaron's binding and mass count as no value, since so strongly coupled a carrier may well trap itself and hop, which a large polaron's model doesn't describe."]}, "run_times": {"this_property": ["r²SCAN DFPT Γ-point phonons, permittivity and Born charges with their ground state (12 atoms, 4×4×4 k-mesh, further k-points of its own for the field's response): 13 s on 16 vCPUs (AMD EPYC).", "r²SCAN single point with band energies (12 atoms, 4×4×4 k-mesh, bands at 49 k-points): 19 s on 4 vCPUs (Intel Xeon).", "Together these used 4.7 vCPU-minutes."]}}